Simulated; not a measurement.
{"formula": "C18H12Br2", "space_group": "P2_1/c", "property": "Bader charges", "method": {"name": "r²SCAN+rVV10, with Bader's analysis of the density", "program": "our DFT code", "known_error": "In our tests on over 100 crystals, our DFT code's and VASP's mean charges of an element differed by 0.01 e in the median, and by about 0.3 e at most, in perchlorates, where our DFT code's match a calculation with all the electrons."}, "notes": ["Sites are numbered by element in the order of the structure's list, and are given only where an element's atoms differ by 0.05 e or more.", "A Bader charge is not an oxidation state: in a salt it's usually smaller, and in an alloy it also counts how the atoms share the space.", "Our own script averages the atoms' charges, and gives any maximum of the density on a bond between two like atoms of a non-metal or metalloid to those atoms."], "caution": "The crystal's structure or ground state is in some doubt; see the notes after the results.", "structure": {"cell": {"a": 5.23, "b": 17.212, "c": 8.787, "beta": 121.05}, "sites": [["C", "4e", 0.0034, 0.0012, 0.084], ["C", "4e", 0.1938, 0.5553, 0.4232], ["C", "4e", 0.2212, 0.5558, 0.701], ["C", "4e", 0.2569, 0.58, 0.2845], ["C", "4e", 0.3207, 0.5807, 0.8723], ["C", "4e", 0.3392, 0.5896, 0.602], ["C", "4e", 0.351, 0.171, 0.6521], ["C", "4e", 0.4443, 0.1469, 0.8248], ["C", "4e", 0.4631, 0.1393, 0.5532], ["H", "4e", 0.1336, 0.5451, 0.1647], ["H", "4e", 0.1948, 0.6411, 0.2491], ["H", "4e", 0.2337, 0.5561, 0.9499], ["H", "4e", 0.3513, 0.1728, 0.8982], ["H", "4e", 0.386, 0.16, 0.4199], ["H", "4e", 0.4955, 0.5761, 0.3322], ["Br", "4e", 0.0625, 0.248, 0.051]], "relaxed_in": "r²SCAN+rVV10", "starting_structure": "a measured one from the Crystallography Open Database"}, "values": {"mean_charges_e": {"C": -0.03, "H": 0.06, "Br": -0.1}, "charges_of_unlike_sites_e": {"C1": -0.05, "C2": -0.01, "C3": -0.02, "C4": -0.02, "C5": -0.01, "C6": -0.03, "C7": -0.12, "C8": 0.0, "C9": 0.01, "H1": 0.02, "H2": 0.05, "H3": 0.05, "H4": 0.09, "H5": 0.08, "H6": 0.05}, "mean_basin_volumes_Å3": {"C": 10.4, "H": 6.7, "Br": 35.5}}, "ground_state": {"method": "r²SCAN+rVV10", "program": "our DFT code", "energy_above_hull_meV_per_atom": 167, "magnetic_order": "none"}, "notes_on_the_results": {"notes": ["The remaining notes are on the crystal's structure and ground state.", "In our tests on crystals of molecules, so narrow a gap in r²SCAN+rVV10 was typically 25 to 40% narrower than HSE06's, which may itself be too narrow."]}, "run_times": {"this_property": ["Our DFT code, r²SCAN+rVV10 single point with Bader charges (64 atoms, 72 k-points): 34 s on 16 vCPUs (AMD EPYC)."]}}